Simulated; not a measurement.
{"formula": "ZnCoF6", "space_group": "P-31c", "property": "effective masses", "method": {"name": "r²SCAN+U without spin–orbit coupling or phonons, as the bare bands' conductivity masses, averaged over each edge's carriers at 300 K", "program": "The DFT code and BoltzTraP2 26.3.1"}, "notes": ["A carrier's mass is the harmonic mean over directions.", "The distance to the next band is the least at one k-point, among the states within 0.1 eV of the edge.", "The masses are averaged over magnetic domains.", "The moments are held in their order, which a real crystal may have lost at 300 K. Another order, even of nearly the same energy, can halve or double a heavy mass.", "These masses can depend strongly on the U, and with the same U two codes differed by a quarter in one of our tests. Real carriers in such a crystal may hop as small polarons, which are left out.", "The remaining notes are on the crystal's structure and ground state.", "In our tests on five chlorides and bromides, the gap in r²SCAN with a U was up to 1.5 eV too narrow. We have tested no fluoride, whose gap may be several eV too narrow.", "r²SCAN+U can choose the wrong magnetic order, or give one to a crystal that really has none."], "caution": "Some of these results are doubtful; see the notes after them.", "structure": {"cell": {"a": 4.791, "c": 8.86}, "sites": [["Zn", "2c", "1/3", "2/3", 0.25], ["Co", "2b", 0, 0, 0], ["F", "12i", 0.0108, 0.3113, 0.1162]], "relaxed_in": "r²SCAN+U (U = 2.3 eV on Co)", "starting_structure": "a calculated one from the Alexandria database"}, "values": {"electron_mass_mₑ": 38, "electron_masses_by_direction_mₑ": {"in the ab plane": 35, "along c": 46}, "electron_density_of_states_mass_mₑ": 15, "effective_density_of_conduction_states_at_300_K_per_cm3": 1.4e+21, "distance_to_the_next_conduction_band_of_its_spin_eV": 0.0, "hole_mass_mₑ": 14, "hole_masses_by_direction_mₑ": {"in the ab plane": 14, "along c": 16}, "hole_density_of_states_mass_mₑ": 12, "effective_density_of_valence_states_at_300_K_per_cm3": 1.1e+21, "distance_to_the_next_valence_band_of_its_spin_eV": 0.0}, "ground_state": {"method": "r²SCAN+U", "program": "dft", "energy_above_hull_meV_per_atom": 9, "magnetic_order": "antiferromagnetic"}, "notes_on_the_results": {"notes": ["The gap of these bands, 2.01 eV, is well under HSE06's, 3.59, but HSE06 can overstate the gaps of such compounds, so either may be the nearer.", "The magnetic cell is twice as large as the crystal's primitive cell. That folds the bands, so the next band can be the same one, brought from another wavevector.", "A check of the slopes at some points suggests that the interpolation makes the holes about 8% too heavy.", "The remaining notes are on the crystal's structure and ground state.", "The crystal lies 9 meV per atom above another structure of this formula, one from the Materials Project in space group R-3."], "on_the_method": {"known_error": "We have no test on magnets or on bands as narrow as its electrons' and holes', whose masses depend strongly on the functional and the U, and whose real carriers often hop as small polarons."}}, "run_times": {"this_property": ["r²SCAN+U single point with band energies, 8 runs (32 atoms, 160 k-points, spin-polarised): from 37 s (bands at 21 k-points) to 2.0 min (bands at 160 k-points) on 16 vCPUs (AMD EPYC), summing to 10 min.", "BoltzTraP2, band interpolation and Boltzmann transport (32 atoms, 36 bands, 322 irreducible k-points): 10 s on 4 vCPUs (AMD EPYC).", "Together these used 2.7 vCPU-hours."]}}